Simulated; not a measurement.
{"formula": "Ba5Re3O15Cl", "space_group": "P6_3cm", "property": "phonon spectrum", "method": {"name": "harmonic phonons by finite displacements in r²SCAN", "program": "The DFT code for the forces and phonopy 4.13 for the interpolation, with our own scripts for the force constants and sums", "known_error": "In our tests of r²SCAN on insulators without moments, the highest optical frequency at Γ, without any longitudinal shift, was typically 1.3% from the measured one (91 crystals) and the entropy at 298 K 1.2% (62), with nine in ten within about 6 and 4%, but one soft polar mode was 30% too low."}, "notes": ["The force constants are from frozen waves at 4 distinct wavevectors, on a superlattice that is at least 15 Å across.", "The LO–TO splitting is from Born charges and ε∞ found by perturbation theory with r²SCAN.", "The optical frequencies at Γ are without the shift of the longitudinal modes.", "The sums over the modes are given whether or not the crystal survives to each temperature, and leave out anharmonicity and thermal expansion.", "An instability between the calculated wavevectors could be missed, as could a weak one to a uniform strain.", "The Debye temperature is that of a Debye spectrum with the same mean frequency, and can lie far from the usual one, which rests on the sound waves.", "The dispersion's lines are in the reciprocal axes of the conventional cell, and run from Γ up to the wave that doubles the primitive cell. A point with * is interpolated, which is least sure for the lowest branches, and can make a real mode imaginary. At ζ = 0 the longitudinal modes have their shift for that direction. Only the lowest and the highest modes are listed, and … stands for the rest.", "The values leave out spin–orbit coupling.", "The remaining notes are on the crystal's structure and ground state.", "The gap in r²SCAN is typically 20 to 30% too narrow, by our tests."], "values": {"has_imaginary_modes": false, "highest_frequency_cm-1": 942, "optical_frequencies_at_gamma_cm-1": [43, 43, 53, 53, 58, 60, 63, 63, 66, 67, 67, 68, 68, 70, 72, 73, 73, 73, 73, 76, 82, 82, 88, 88, 88, 91, 91, 96, 98, 98, 105, 105, 109, 109, 109, 113, 113, 115, 117, 118, 118, 118, 122, 122, 126, 126, 127, 128, 128, 138, 139, 139, 142, 146, 151, 153, 153, 159, 169, 169, 170, 170, 173, 173, 183, 183, 184, 188, 196, 209, 209, 210, 211, 215, 215, 338, 338, 341, 341, 342, 344, 346, 346, 353, 355, 355, 357, 359, 364, 364, 376, 376, 382, 382, 388, 388, 388, 394, 398, 398, 416, 423, 423, 426, 434, 537, 537, 542, 542, 542, 548, 647, 647, 652, 657, 657, 660, 690, 690, 698, 700, 700, 705, 705, 710, 712, 742, 742, 778, 826, 828, 828, 836, 836, 840, 930, 930, 931, 931, 932, 932], "highest_longitudinal_frequency_at_gamma_cm-1": 942, "frequencies_at_zone_boundary_cm-1": {"M": [25, 31, 36, 36, 46, 50, 50, 54, 59, 60, 62, 64, 64, 65, 69, 72, 72, 75, 75, 76, 76, 79, 81, 82, 84, 84, 85, 88, 90, 90, 92, 94, 96, 100, 104, 107, 107, 108, 108, 109, 113, 115, 116, 119, 121, 123, 125, 128, 129, 130, 132, 134, 134, 141, 143, 146, 147, 148, 152, 164, 166, 166, 170, 173, 174, 178, 179, 180, 182, 182, 192, 194, 208, 209, 209, 212, 216, 216, 338, 339, 340, 343, 343, 345, 346, 347, 351, 352, 353, 354, 360, 364, 366, 377, 382, 384, 385, 388, 392, 395, 398, 400, 409, 423, 423, 423, 427, 437, 537, 538, 540, 543, 545, 545, 645, 648, 653, 660, 661, 662, 691, 692, 692, 698, 700, 703, 706, 725, 735, 752, 767, 779, 828, 828, 832, 835, 836, 840, 930, 930, 931, 931, 932, 936], "A": [38, 38, 38, 38, 54, 54, 54, 54, 64, 64, 69, 69, 72, 72, 72, 72, 76, 76, 80, 80, 81, 81, 81, 81, 85, 85, 88, 88, 88, 88, 96, 96, 96, 96, 102, 102, 114, 114, 114, 114, 118, 118, 121, 121, 121, 121, 122, 122, 128, 128, 128, 128, 134, 134, 142, 142, 156, 156, 156, 156, 162, 162, 162, 162, 175, 175, 179, 179, 179, 179, 197, 197, 209, 209, 209, 209, 214, 214, 340, 340, 340, 340, 347, 347, 348, 348, 348, 348, 351, 351, 375, 375, 375, 375, 381, 381, 381, 381, 384, 384, 411, 411, 411, 411, 417, 417, 427, 427, 539, 539, 539, 539, 545, 545, 652, 652, 652, 652, 655, 655, 696, 696, 696, 696, 718, 718, 718, 718, 721, 721, 744, 744, 835, 835, 835, 835, 841, 841, 932, 932, 932, 932, 937, 937], "L": [45, 45, 47, 47, 48, 48, 52, 52, 59, 59, 61, 61, 70, 70, 71, 71, 76, 76, 76, 76, 81, 81, 82, 82, 88, 88, 92, 92, 92, 92, 98, 98, 102, 102, 105, 105, 111, 111, 112, 112, 116, 116, 121, 121, 123, 123, 123, 123, 126, 126, 126, 126, 134, 134, 147, 147, 150, 150, 155, 155, 164, 164, 166, 166, 167, 167, 177, 177, 187, 187, 193, 193, 210, 210, 211, 211, 212, 212, 340, 340, 342, 342, 343, 343, 348, 348, 349, 349, 349, 349, 377, 377, 378, 378, 378, 378, 381, 381, 396, 396, 405, 405, 414, 414, 418, 418, 423, 423, 540, 540, 541, 541, 543, 543, 651, 651, 655, 655, 656, 656, 698, 698, 706, 706, 707, 707, 716, 716, 730, 730, 737, 737, 836, 836, 837, 837, 839, 839, 932, 932, 933, 933, 935, 935]}, "dispersion_cm-1": {"(ζ, 0, 0)": {"ζ = 0": [0, 0, 0, 43, 43, 53, 54, 58, 60, 63, 63, 66, 67, 67, 68, 68, 70, 72, 73, 73, 73, 74, "…", 930, 930, 931, 932, 932, 935], "ζ = 1/4*": [16, 18, 32, 41, 42, 50, 53, 54, 58, 59, 60, 65, 66, 68, 69, "…", 930, 931, 931, 932, 935], "ζ = 1/2": [25, 31, 36, 36, 46, 50, 50, 54, 59, 60, 62, 64, 64, 65, 69, 72, "…", 930, 931, 931, 932, 936]}, "(ζ, ζ, 0)": {"ζ = 0": [0, 0, 0, 43, 43, 53, 54, 58, 60, 63, 63, 66, 67, 67, 68, 68, 70, 72, 73, 73, 73, 74, "…", 930, 930, 931, 932, 932, 935], "ζ = 1/3*": [30, 30, 40, 41, 41, 43, 53, 58, 58, 58, 62, 62, 66, 68, 70, 70, 74, 76, 76, 76, 78, 78, "…", 840, 930, 930, 931, 931, 931, 936], "ζ = 1/2": [25, 31, 36, 36, 46, 50, 50, 54, 59, 60, 62, 64, 64, 65, 69, 72, "…", 930, 931, 931, 932, 936]}, "(0, 0, ζ)": {"ζ = 0": [0, 0, 0, 43, 43, 53, 53, 59, 60, 63, 63, 66, 67, 67, 68, 68, 70, 72, 73, 73, 73, 73, 76, 82, 82, "…", 843, 930, 930, 931, 931, 932, 942], "ζ = 1/4*": [20, 20, 39, 44, 44, 53, 53, 60, 60, 63, 66, 66, 66, 68, 71, 71, 71, 76, 76, 76, 77, 77, 81, "…", 842, 930, 930, 932, 932, 934, 941], "ζ = 1/2": [38, 38, 38, 38, 53, 53, 53, 53, 64, 64, 69, 69, 72, 72, 72, 72, 76, 76, 80, 80, 81, 81, 81, 81, 85, 85, 88, 88, 88, 88, 96, 96, 96, 96, 102, 102, 114, 114, 114, 114, 119, 119, 121, 121, 121, 121, "…", 744, 744, 835, 835, 835, 835, 841, 841, 932, 932, 932, 932, 937, 937]}}, "density_of_states": {"bin_width_cm-1": 50, "percent_of_modes": [4, 19, 17, 10, 4, 0, 6, 9, 5, 0, 4, 0, 1, 6, 5, 1, 4, 0, 4]}, "mean_frequency_cm-1": 325, "mean_frequency_by_element_cm-1": {"Ba": 96, "Re": 202, "O": 440, "Cl": 108}, "debye_temperature_of_the_mean_frequency_K": 623, "widest_gap_cm-1": 121, "branch_groups": [{"branches": 72, "range_cm-1": [0, 197], "kinetic_energy_percent": {"Ba": 41, "O": 32, "Re": 19}}, {"branches": 6, "range_cm-1": [207, 217], "kinetic_energy_percent": {"O": 96}}, {"branches": 30, "range_cm-1": [338, 438], "kinetic_energy_percent": {"O": 91}}, {"branches": 6, "range_cm-1": [537, 548], "kinetic_energy_percent": {"O": 100}}, {"branches": 6, "range_cm-1": [645, 662], "kinetic_energy_percent": {"O": 99}}, {"branches": 12, "range_cm-1": [689, 779], "kinetic_energy_percent": {"O": 91}}, {"branches": 6, "range_cm-1": [826, 843], "kinetic_energy_percent": {"O": 94}}, {"branches": 6, "range_cm-1": [930, 942], "kinetic_energy_percent": {"O": 95}}], "zero_point_energy_meV_per_atom": 60.4, "vibrational_free_energy_meV_per_atom": {"50 K": 60, "100 K": 56, "200 K": 41, "298 K": 18, "600 K": -91, "1000 K": -291}, "vibrational_entropy_J_per_K_mol_atoms": {"50 K": 3.6, "100 K": 9.7, "200 K": 19.3, "298 K": 26.6, "600 K": 41.6, "1000 K": 53.8}, "isochoric_heat_capacity_J_per_K_mol_atoms": {"50 K": 6.3, "100 K": 11.3, "200 K": 16.6, "298 K": 19.5, "600 K": 23.1, "1000 K": 24.2}, "isochoric_specific_heat_at_298_K_J_per_g_K": 0.309, "mean_on_site_force_constant_N_per_m": {"Ba": 89, "Re": 984, "O": 245, "Cl": 26}, "rms_displacement_along_one_axis_at_298_K_Å": {"Ba": 0.1, "Re": 0.086, "O": 0.12, "Cl": 0.15}, "rms_displacement_along_one_axis_at_0_K_Å": {"Ba": 0.039, "Re": 0.031, "O": 0.063, "Cl": 0.069}, "rms_displacement_by_axis_at_298_K_Å": {"Ba": {"c": 0.102, "perpendicular to c": 0.099}, "Re": {"c": 0.087, "perpendicular to c": 0.085}, "O": {"c": 0.127, "perpendicular to c": 0.116}, "Cl": {"c": 0.167, "perpendicular to c": 0.141}}}, "structure": {"cell": {"a": 10.963, "c": 7.811}, "sites": [["Ba", "4b", "1/3", "2/3", 0], ["Ba", "6c", 0.2632, 0, 0.2396], ["Re", "6c", 0.3916, 0, 0.7946], ["O", "6c", 0.2965, 0, 0.6165], ["O", "12d", 0.1304, 0.5527, 0.2551], ["O", "12d", 0.1316, 0.3897, 0.9353], ["Cl", "2a", 0, 0, 0.4565]], "relaxed_in": "r²SCAN", "starting_structure": "a calculated one from the Materials Project"}, "ground_state": {"method": "r²SCAN", "program": "dft", "energy_above_hull_meV_per_atom": 0, "magnetic_order": "none"}, "notes_on_the_results": {"notes": ["The zone's boundary is listed only where a wave doubles the cell. The softest mode there has 44% of its kinetic energy on Ba, 38% on Re and 17% on O, and moves the atoms mostly along c. O moves furthest."]}, "run_times": {"this_property": ["r²SCAN single point, 119 runs: from 30 s (48 atoms, 48 k-points) to 5.2 min (96 atoms, 24 k-points) on 16 vCPUs, summing to 4.5 h.", "r²SCAN DFPT permittivity and Born charges with their ground state (48 atoms, 3×3×3 k-mesh, further k-points of its own for the field's response): 93 s on 16 vCPUs (Intel Xeon).", "phonopy, phonon spectrum and thermal properties from given force constants (48 atoms): 9 s on 4 vCPUs (AMD EPYC).", "phonopy, phonon density of states from given force constants (48 atoms): 3 s on 4 vCPUs (AMD EPYC).", "phonopy, phonon dispersion from given force constants (48 atoms): 3 s on 4 vCPUs (AMD EPYC).", "Together these used 72 vCPU-hours."]}}